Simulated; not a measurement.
{"formula": "Cs5Nb2S4Cl9", "space_group": "Immm", "property": "orbital make-up of the electronic states", "method": {"name": "r²SCAN+rVV10, with Löwdin's projections of the states", "program": "our DFT code", "known_error": "In our tests on 61 crystals, our DFT code and VASP agreed within 0.05 eV on a centre and 1 point on a share nine times in ten, but another choice of orbitals often changes a share by 10 to 60% of itself, and typically moves a centre by 0.1 eV, or by 0.3 for an early metal's d and 0.7 for a metal's p."}, "notes": ["Our DFT code projects the states on free atoms' orbitals, made orthogonal by Löwdin's method, and our own script averages over energy, so counts and shares are approximate.", "A shell's centre is the mean energy of the middle 80% of its filled states, over all its element's atoms, and its marks are the means around their 10% and 90% points. Its count includes its share of the bonds, so a formally empty shell has one too.", "Energies are from the valence-band top, and states are counted down to −17 eV. A shell may have gaps between its marks, so its centre is a mean and needn't be a level. Weight in a distant band can pull a mark far out, and the centre too.", "The shares of the highest filled and the lowest empty state are means over any states that are degenerate with them. Those within 0.3 eV can differ, since a flatter band nearby can outweigh that state.", "The rest of the states lies in shells that aren't named, such as most elements' outer s, or in no orbital, as between the atoms. Most metals' empty p shells aren't projected on, so their neighbours' counts and shares take in part of that weight.", "The empty d shell of Cs isn't projected on, so the other atoms' shares take in part of that weight.", "These states are calculated without spin–orbit coupling, which would split Cs 5p.", "The remaining notes are on the crystal's structure and ground state.", "The gap in r²SCAN+rVV10 is typically 20 to 30% too narrow, by our tests."], "structure": {"cell": {"a": 7.167, "b": 10.336, "c": 16.25}, "sites": [["Cs", "2a", 0, 0, 0], ["Cs", "8l", 0, 0.2798, 0.3369], ["Nb", "4j", 0.5, 0, 0.4106], ["S", "8n", 0.2475, 0.4029, 0], ["Cl", "2b", 0, 0.5, 0.5], ["Cl", "8l", 0, 0.254, 0.1295], ["Cl", "8m", 0.2596, 0, 0.2962]], "relaxed_in": "r²SCAN+rVV10", "starting_structure": "a calculated one from the Materials Project"}, "values": {"filled_shells": {"Cs 5p": {"electrons_per_atom": 6.0, "centre_eV": -7.78, "lower_mark_eV": -8.0, "upper_mark_eV": -7.3}, "Nb 4d": {"electrons_per_atom": 3.8, "centre_eV": null, "lower_mark_eV": null, "upper_mark_eV": -0.2}, "S 3p": {"electrons_per_atom": 4.2, "centre_eV": null, "lower_mark_eV": null, "upper_mark_eV": -1.5}, "Cl 3p": {"electrons_per_atom": 5.6, "centre_eV": -2.8, "lower_mark_eV": -4.2, "upper_mark_eV": -1.9}}, "shares_within_0.3_eV_of_the_valence_band_top_percent": {"Nb 4d": 70, "Cl 3p": 16, "S 3p": 9, "the rest": 4}, "shares_within_0.3_eV_of_the_conduction_band_bottom_percent": {"S 3p": 58, "Nb 4d": 31, "Cl 3p": 3, "the rest": 8}, "shares_of_the_highest_filled_state_percent": {"Nb 4d": 71, "Cl 3p": 16, "S 3p": 10, "the rest": 4}, "shares_of_the_lowest_empty_state_percent": {"S 3p": 58, "Nb 4d": 33, "Cl 3p": 2, "the rest": 7}}, "ground_state": {"method": "r²SCAN+rVV10", "program": "our DFT code", "energy_above_hull_meV_per_atom": 0, "magnetic_order": "none"}, "notes_on_the_results": {"notes": ["Part of Nb 4d lies far down, among the s bands, which pull its lower mark down to −10.5 eV, and can pull its centre too, which comes out at −3.50 eV, so neither is given as a value.", "Part of S 3p lies far down, among the s bands, which pull its lower mark down to −7.6 eV, and can pull its centre too, which comes out at −4.29 eV, so neither is given as a value.", "The highest energy at which Cs 5p holds most of the states is −7.59 eV, and the next band begins 1.40 eV above that."]}, "run_times": {"this_property": ["Our DFT code, r²SCAN+rVV10 single point with density of states (20 atoms, 5×5×5 k-mesh, 10×10×10 k-mesh for the density of states): 84 s on 16 vCPUs (AMD EPYC)."]}}